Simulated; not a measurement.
{"formula": "Ag2SbTe", "space_group": "Amm2", "property": "Bader charges", "method": {"name": "r²SCAN, with Bader's analysis of the density", "program": "our DFT code", "known_error": "In our tests on over 100 crystals, our DFT code's and VASP's mean charges of an element differed by 0.01 e in the median, and by about 0.3 e at most, in perchlorates, where our DFT code's match a calculation with all the electrons."}, "notes": ["Sites are numbered by element in the order of the structure's list, and are given only where an element's atoms differ by 0.05 e or more.", "A Bader charge is not an oxidation state: in a salt it's usually smaller, and in an alloy it also counts how the atoms share the space.", "Our own script averages the atoms' charges, and gives any maximum of the density on a bond between two like atoms of a non-metal or metalloid to those atoms.", "Electrons between the atoms, as in an electride, count as an atom's unless the density has a maximum there.", "The values leave out spin–orbit coupling."], "structure": {"cell": {"a": 4.271, "b": 3.066, "c": 14.644}, "sites": [["Ag", "2a", 0, 0, 0], ["Ag", "2b", 0.5, 0, 0.4013], ["Sb", "2a", 0, 0, 0.8018], ["Te", "2b", 0.5, 0, 0.6109]], "relaxed_in": "r²SCAN", "starting_structure": "a calculated one from the Alexandria database"}, "values": {"mean_charges_e": {"Ag": 0.07, "Sb": 0.08, "Te": -0.21}, "charges_of_unlike_sites_e": {"Ag1": 0.11, "Ag2": 0.02}, "mean_basin_volumes_Å3": {"Ag": 18.7, "Sb": 27.8, "Te": 30.6}}, "ground_state": {"method": "r²SCAN", "program": "our DFT code", "energy_above_hull_meV_per_atom": 139, "magnetic_order": "none"}, "run_times": {"this_property": ["Our DFT code, r²SCAN single point with Bader charges (4 atoms, 2,250 k-points): 42 s on 4 vCPUs (AMD EPYC)."]}}